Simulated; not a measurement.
{"formula": "SbTe2Se6", "space_group": "C2/m", "property": "one free layer's structure and bands, and the energy to peel it off the crystal", "method": {"name": "r²SCAN+rVV10", "program": "dft", "known_error": "In our tests its exfoliation energies lay within the wide scatter of measurements for three crystals and 35% under the one measurement for a fourth, and of gapless layers only graphene has been compared, whose work function it put 0.3 eV too low."}, "notes": ["The layer's values leave out spin–orbit coupling.", "The shortest contact between the crystal's layers is Se–Se.", "The layer was relaxed with about 14 Å of vacuum between its images, keeping its symmetry, and wasn't tested for distortions or unstable vibrations. Its cell is converged to about 0.3% by its stress, with any steps made between relaxations in fixed cells.", "The space group and the ground state are the bulk crystal's, as are the sizes of the errors in the later notes, though their warnings about the method hold for the layer too."], "caution": "Some of these results are doubtful; see the notes after them.", "values": {"exfoliation_energy_meV_per_Å2": 20.0, "exfoliation_energy_meV_per_atom": 88, "exfoliation_energy_from_a_better_stacking_meV_per_Å2": 20.6, "layer_band_gap_eV": 0.0, "layer_states_at_fermi_level_per_eV_per_atom": 0.23, "layer_work_function_eV": 5.44, "layer_magnetic_order": "none", "layer_thickness_between_outermost_nuclei_Å": 3.35, "layer_strain_when_freed_percent": {"least": -0.3, "greatest": -0.1}, "layer_spacing_in_the_crystal_Å": 6.24, "shortest_contact_between_layers_Å": 3.62}, "structure": {"free_layer": {"layer_group_in_its_standard_setting": "c2/m11", "cell": {"a": 3.873, "b": 10.325, "gamma": 100.81}, "columns": ["element", "x", "y", "height_Å"], "atoms": [["Sb", 0.0, 0.0, 0.0], ["Te", 0.3337, 0.6673, -0.017], ["Te", 0.6663, 0.3327, 0.017], ["Se", 0.8894, 0.7789, -1.676], ["Se", 0.2233, 0.4466, -1.671], ["Se", 0.5544, 0.1087, -1.662], ["Se", 0.4456, 0.8913, 1.662], ["Se", 0.7767, 0.5534, 1.671], ["Se", 0.1105, 0.2211, 1.676]], "relaxed_in": "r²SCAN+rVV10"}, "bulk_crystal": {"cell": {"a": 16.924, "b": 3.878, "c": 7.674, "beta": 102.02}, "sites": [["Sb", "2a", 0, 0, 0], ["Te", "4i", 0.3335, 0, 0.6676], ["Se", "4i", 0.1696, 0, 0.0714], ["Se", "4i", 0.1643, 0, 0.598], ["Se", "4i", 0.496, 0, 0.2605]], "relaxed_in": "r²SCAN+rVV10", "starting_structure": "a calculated one from the Alexandria database"}}, "ground_state": {"method": "r²SCAN+rVV10", "program": "dft", "energy_above_hull_meV_per_atom": 35, "magnetic_order": "none"}, "notes_on_the_results": {"notes": ["By an estimate from runs of rigid layers, the crystal would gain 0.6 meV/Å² by sliding its layers to another stacking."]}, "run_times": {"this_property": ["r²SCAN+rVV10 single point, 10 runs (9 atoms): from 11 s (84 k-points, cell with vacuum) to 57 s (924 k-points) on 16 vCPUs (AMD EPYC), summing to 5.8 min.", "r²SCAN+rVV10 relaxation in a fixed cell, 4 runs (9 atoms, 84 k-points, cell with vacuum): from 21 s to 24 s (both of those: 4 steps) on 16 vCPUs (AMD EPYC), summing to 89 s.", "r²SCAN+rVV10 single point with band energies (9 atoms, 84 k-points, bands at 96 k-points, cell with vacuum): 25 s on 16 vCPUs (AMD EPYC).", "Together these used 2.1 vCPU-hours."]}}